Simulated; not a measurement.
{"formula": "Ta4Au2CN", "space_group": "P-3m1", "property": "plasma frequency and Fermi velocity", "method": {"name": "r²SCAN", "program": "The DFT code and BoltzTraP2 26.3.1", "known_error": "In our tests on 28 metals, its plasma frequencies missed the measured ones by 13% in the median and were mostly too high, most of all in the magnets Fe and FeSn, at 1.7 and 2.6 times the measured."}, "notes": ["BoltzTraP2 interpolated the bands from 181 irreducible k-points. The sums over the Fermi surface are at 300 K, without spin–orbit coupling. The plasma frequency is Drude's, unscreened. All electrons are taken to have one mean free path λ, which isn't calculated. Correlations that make electrons heavier are left out."], "values": {"plasma_frequency_eV": 4.62, "rms_fermi_velocity_1e5_m_per_s": 5.22, "resistivity_times_mean_free_path_1e-16_ohm_m2": 13.0, "lowest_plasma_frequency_eV": 3.72, "highest_plasma_frequency_eV": 5.0, "resistivity_times_mean_free_path_along_best_axis_1e-16_ohm_m2": 10.8, "resistivity_times_mean_free_path_along_worst_axis_1e-16_ohm_m2": 22.1}, "structure": {"cell": {"a": 3.15, "c": 13.613}, "sites": [["Ta", "2d", "1/3", "2/3", 0.0874], ["Ta", "2d", "1/3", "2/3", 0.4156], ["Au", "2d", "1/3", "2/3", 0.7473], ["C", "1a", 0, 0, 0], ["N", "1b", 0, 0, 0.5]], "relaxed_in": "r²SCAN", "starting_structure": "a calculated one from the Open Quantum Materials Database"}, "ground_state": {"method": "r²SCAN", "program": "dft", "energy_above_hull_meV_per_atom": 103, "magnetic_order": "none"}, "notes_on_the_results": {"notes": ["The plasma frequency is 5.00 eV in the ab plane and 3.72 along c, with a root mean square of 4.62. On their own k-mesh, these sums have 0.44 states per eV and atom at the Fermi level.", "The resistivity times λ is 10.8 × 10⁻¹⁶ Ω m² in the ab plane and 22.1 along c, with a harmonic mean of 13.0."]}, "run_times": {"this_property": ["r²SCAN single point with band energies, 2 runs (8 atoms, 441 k-points): 15 s (bands at 100 k-points) and 23 s (bands at 181 k-points) on 4 vCPUs (AMD EPYC).", "r²SCAN single point with band energies (8 atoms, 441 k-points, bands at 320 k-points): 12 s on 16 vCPUs (AMD EPYC).", "BoltzTraP2, band interpolation and Boltzmann transport, 2 runs (8 atoms, 5 bands): 7 s (100 irreducible k-points) and 7 s (181 irreducible k-points) on 4 vCPUs (AMD EPYC).", "Together these used 6.7 vCPU-minutes."]}}